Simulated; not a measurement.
{"formula": "Ba2BiPdO6", "space_group": "C2/m", "property": "band gap and magnetic moments under pressure", "method": {"name": "r²SCAN, from cells of slightly less and more volume with the shape and atoms relaxed, at 0 K", "program": "dft", "known_error": "In our tests of r²SCAN on nine mostly stiff crystals without moments, the gap's dE/d ln V was on average 1.0 eV from the measured one and its dE/dP 7 meV per GPa, though a soft crystal's error per GPa can be many times that, and those tests say nothing of a magnet's slopes."}, "notes": ["The slopes leave out spin–orbit coupling, which can change them.", "The remaining notes are on the crystal's structure and ground state.", "r²SCAN can choose the wrong magnetic order, or give one to a crystal that really has none."], "caution": "Some of these results are doubtful; see the notes after them.", "values": {"gap_slope_with_pressure_meV_per_GPa": 2.1, "gap_slope_with_log_volume_eV": -0.19, "least_direct_gap_slope_with_log_volume_eV": -0.39, "log_moment_slope_with_log_volume": 0.2, "hydrostatic_bulk_modulus_GPa": 91.1}, "structure": {"cell": {"a": 11.638, "b": 5.665, "c": 5.243, "beta": 110.73}, "sites": [["Ba", "4i", 0.2689, 0, 0.7883], ["Bi", "2a", 0, 0, 0], ["Pd", "2d", 0, 0.5, 0.5], ["O", "4i", 0.1807, 0, 0.2524], ["O", "8j", 0.0668, 0.26, 0.7824]], "relaxed_in": "r²SCAN", "starting_structure": "a calculated one from the Alexandria database"}, "ground_state": {"method": "r²SCAN", "program": "dft", "energy_above_hull_meV_per_atom": 112, "band_gap_eV": 0.34, "band_gap_with_spin_orbit_eV": 0.31, "magnetic_order": "antiferromagnetic"}, "notes_on_the_results": {"notes": ["With 1% less and more volume (steps of 0.01 in ln V), and the shape and atoms relaxed, in the same magnetic order, the pressure changes by +0.93 and −0.89 GPa, which is a bulk modulus of 91.1 GPa. Each 1% of volume changes a by 0.54%, b by 0.19% and c by 0.48%, and the angles too.", "The r²SCAN gap changes by +2 meV when squeezed and by −2 meV when stretched, so dE/d ln V is −0.19 eV and dE/dP is 2.1 meV per GPa.", "The least direct gap changes by +4 meV when squeezed and by −4 meV when stretched, so its dE/d ln V is −0.39 eV and its dE/dP is 4.3 meV per GPa.", "The integral of the spin density's size, which is 0.10 μB per atom, changes by −0.20% when squeezed and by +0.20% when stretched, so d ln m/d ln V is 0.20.", "A slope of under 1 eV in the volume is within the method's error, so even its sign is unsure.", "The remaining notes are on the crystal's structure and ground state.", "Without a U, the gap in r²SCAN of a compound with moments on an open d shell can be several times too narrow."]}, "run_times": {"this_property": ["r²SCAN relaxation in a fixed cell, 9 runs (20 atoms, 144 k-points, spin-polarised): from 39 s (2 steps) to 1.8 min (5 steps) on 16 vCPUs, summing to 11 min.", "r²SCAN single point with band energies, 3 runs (20 atoms, 144 k-points, bands at 38 k-points, spin-polarised): 39 to 67 s each on 16 vCPUs (Intel Xeon), summing to 2.5 min.", "Together these used 3.6 vCPU-hours."]}}